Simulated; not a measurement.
{"formula": "Ba3CaSb2O9", "space_group": "C2/c", "property": "Seebeck coefficient against doping and temperature", "of": {"carriers": "holes"}, "method": {"name": "Boltzmann equation at a constant relaxation time, on HSE06's bands with spin–orbit coupling, as our own script fitted them to its levels and r²SCAN's", "program": "The DFT code and BoltzTraP2 26.3.1", "known_error": "In our only tests with gaps over 1 eV in r²SCAN, on three oxides and TiCoSb, whose gaps reach 2.2 eV, it fell short of all 14 measured coefficients, typically by a third. Our checks add no k-points between the lines that a note describes, so a value can occasionally be off by several times what they show, above all where many bands cross near an edge, as in a supercell."}, "notes": ["Each mass is that of one parabolic band with as many holes and the same conductivity or Seebeck coefficient.", "The values without an axis are for grains of all orientations side by side. In so low a symmetry the axes are the conductivity's principal ones, which are found anew at each doping and temperature.", "While one sign of carrier conducts, the coefficient depends on how the relaxation time changes with energy, and not on its length. The second set of values has scattering in proportion to the density of states, which in doped crystals missed measurements by more, nearly always falling short, and sometimes had the wrong sign.", "Doping only moves the Fermi level in the static crystal's bands, which is crude at 10²¹ per cm³. Phonon drag and polarons are left out, and whether the crystal can be so doped or so heated isn't calculated.", "The remaining notes are on the crystal's structure and ground state.", "The gap in r²SCAN is typically 20 to 30% too narrow, by our tests."], "caution": "Some of these results are doubtful; see the notes after them.", "structure": {"cell": {"a": 6.023, "b": 10.402, "c": 14.898, "beta": 92.04}, "sites": [["Ba", "4e", 0, 0.0066, 0.25], ["Ba", "8f", 0.0094, 0.3331, 0.5917], ["Ca", "4a", 0, 0, 0], ["Sb", "8f", 0.0201, 0.3339, 0.1544], ["O", "4e", 0, 0.4803, 0.25], ["O", "8f", 0.0448, 0.1729, 0.0914], ["O", "8f", 0.1939, 0.4111, 0.4285], ["O", "8f", 0.2165, 0.2624, 0.2632], ["O", "8f", 0.2217, 0.0888, 0.8964]], "relaxed_in": "r²SCAN", "starting_structure": "a measured one from the Crystallography Open Database"}, "values": {"net_doping_per_cm3": [1e+18, 1e+19, 1e+20, 1e+21], "seebeck_coefficient_microvolt_per_K": {"300 K": [754, 556, 359, 170], "600 K": [825, 627, 429, 232], "900 K": [873, 674, 476, 280]}, "seebeck_coefficient_with_scattering_by_density_of_states_microvolt_per_K": {"300 K": [658, 460, 267, 108], "600 K": [781, 583, 386, 200], "900 K": [843, 645, 447, 255]}, "seebeck_coefficient_by_axis_microvolt_per_K": {"best conducting": {"300 K": [750, 552, 354, 162], "600 K": [812, 613, 415, 217], "900 K": [856, 658, 459, 263]}, "second": {"300 K": [773, 575, 378, 188], "600 K": [834, 635, 437, 239], "900 K": [876, 678, 479, 282]}, "third": {"300 K": [730, 532, 337, null], "600 K": [null, null, null, null], "900 K": [null, null, null, null]}}, "conductivity_over_relaxation_time_1e18_per_ohm_m_s": {"300 K": [0.0045, 0.045, 0.45, 3.9], "600 K": [0.003, 0.03, 0.29, 2.7], "900 K": [0.0024, 0.024, 0.24, 2.3]}, "conductivity_over_relaxation_time_by_axis_1e18_per_ohm_m_s": {"best conducting": {"300 K": [0.0076, 0.076, 0.75, 6.5], "600 K": [0.0046, 0.046, 0.46, 4.2], "900 K": [0.0035, 0.035, 0.35, 3.3]}, "second": {"300 K": [0.0041, 0.041, 0.41, 3.8], "600 K": [0.003, 0.03, 0.3, 2.9], "900 K": [0.0025, 0.025, 0.25, 2.4]}, "third": {"300 K": [0.0019, 0.019, 0.18, null], "600 K": [null, null, null, null], "900 K": [null, null, null, null]}}, "fermi_level_below_the_valence_band_top_eV": {"300 K": [-0.16, -0.1, -0.04, 0.03], "600 K": [-0.39, -0.27, -0.15, -0.02], "900 K": [-0.63, -0.45, -0.27, -0.09]}, "conductivity_mass_in_electron_masses": {"300 K": [6.2, 6.2, 6.3, 7.2], "600 K": [9.5, 9.5, 9.6, 10], "900 K": [12, 12, 12, 12]}, "seebeck_mass_in_electron_masses": {"300 K": [7.5, 7.5, 7.6, 7.3], "600 K": [6.5, 6.5, 6.5, 6.3], "900 K": [6.3, 6.3, 6.3, 6.2]}, "highest_power_factor_over_relaxation_time_1e10_W_per_m_K2_s": {"300 K": 11, "600 K": 15, "900 K": 18}, "doping_at_that_power_factor_per_cm3": {"300 K": 9e+20, "600 K": 1e+21, "900 K": 1e+21}, "seebeck_coefficient_at_that_power_factor_microvolt_per_K": {"300 K": 182, "600 K": 232, "900 K": 280}, "gap_of_these_bands_eV": 5.26}, "ground_state": {"method": "r²SCAN", "program": "dft", "energy_above_hull_meV_per_atom": 0, "magnetic_order": "none"}, "notes_on_the_results": {"notes": ["The holes are so heavy that they may hop rather than move in bands, which the calculation assumes.", "The bands are r²SCAN's, corrected by a fit to HSE06's own levels at 34 k-points. Near the edges the fit misses a point that is left out of it by about 3 meV, on average.", "The bands have a gap of 5.26 eV, against a gap of 4.25 eV in r²SCAN with spin–orbit coupling.", "The sums count the calculated bands' states within 1.2 eV of the band edges, with BoltzTraP2's limit on the Fermi function's argument (fd._FD_XMAX) set to 60. For the second set, our script finds the mean squared velocity at each energy in bins of 0.005 meV, on up to eight randomly shifted k-meshes.", "BoltzTraP2 interpolated the bands from 561 k-points that symmetry leaves distinct, and misses further points near the edges by about 1 meV. The crystal's lattice planes lie up to 14.9 Å apart, so each k-point near a band edge was put on a line of 16 across the zone, at right angles to those planes. As a check, the sums were repeated with lines of half as many, and with a Fourier series that is smoother from one line to the next, each time with other random shifts. That changes the given tables of Seebeck coefficients and conductivities by 5% or less, with a coefficient's size taken as at least 86 μV/K and at most 500. Any that it changes by over 5%, or doesn't give, is null, as is an axis's coefficient wherever its conductivity is. So is any mass or power factor that rests on one, or itself changes by over 10%, or whose best doping isn't settled.", "The highest power factor is sought among the dopings of 10¹⁷ to 10²¹ per cm³ that give the coefficient the carriers' own sign, and leave the Fermi level within 0.5 eV of the gap. At 600 and 900 K it is still rising at one of those limits."]}, "run_times": {"this_property": ["r²SCAN+SOC single point with band energies, 4 runs (30 atoms, 24 k-points): from 23 s (bands at 4 k-points) to 83 s (bands at 64 k-points) on 16 vCPUs (AMD EPYC), summing to 3.6 min.", "Gaussian-process model of a hybrid's correction to the bands, 3 runs: 1 to 2 s each on 4 vCPUs (Intel Xeon), summing to 4 s.", "HSE06+SOC single point with band energies, 5 runs (30 atoms, 9 k-points, bands at 6 k-points, light settings): 80 to 96 s each on 32 vCPUs (AMD EPYC), summing to 7.5 min.", "r²SCAN+SOC single point with band energies, 7 runs (30 atoms, 24 k-points): from 94 s to 3.9 min (both of those: bands at 63 k-points) on 16 vCPUs (Intel Xeon), summing to 20 min.", "BoltzTraP2, band interpolation and Boltzmann transport, 3 runs (30 atoms, 30 bands): from 24 s (285 irreducible k-points) to 40 s (561 irreducible k-points) on 4 vCPUs (AMD EPYC), summing to 1.7 min.", "Together these used 10 vCPU-hours."]}}